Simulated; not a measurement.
{"material": "amorphous Al₀.₆Mg₀.₄O₁.₃ on monolayer WS₂", "family": "amorphous insulators on monolayer channels", "design": {"channel": "WS2", "host": "Al", "guest": "Mg", "share": 0.4, "nitrogen": 0}, "what": "one periodic stack of amorphous Al₀.₆Mg₀.₄O₁.₃ and monolayer WS₂, with two interfaces", "formula": "Al36Mg24W12H8O82S24", "method": "A stack is periodic, with one perfect trigonal prismatic sheet of 12 formula units between the two faces of a film of the insulator. The film was melted and quenched alone by the learned potential PET-MAD, with every mass set to 25 u, and four hydrogens on each face, which extra anions balance (two H₂O in an oxide). Restraints kept it within 21 Å, the anions apart, and each hydrogen on an anion near its face. That potential, with D3's dispersion, laid the sheet on the film and set the stack's height. Then r²SCAN+rVV10 relaxed its atoms for up to about eight steps at Γ, and r²SCAN at one other k-point lined up the sheet and the film's middle by the potentials at their atoms. The insulator's edges are medians over 6 cells of the glass alone, which PET-MAD quenched and r²SCAN relaxed. They are from PBE0 with 1/ε∞ of exact exchange, in one snapshot of PET-MAD's zero-point and 300 K vibrations. The sheet is cut from the 2H crystal, as r²SCAN+rVV10 relaxes that. Its edges are the free sheet's in HSE06, each moved as spin–orbit coupling moves r²SCAN's. The code is our DFT code, but for the crystal, the spin–orbit shifts and the glass's ε∞, which are VASP's.", "check_against_measurements": {"summary": "This method failed its check, against 20 barriers for holes by photoemission on MoS₂ and WS₂ of one or more layers. A change of insulator was 1.31 eV off (root mean square), where 0.5 was allowed and predicting no change gives 1.28. The values were 1.0 eV off, and the worst, one each of TiO₂ and ZnO, 2.5 eV. Three changes of channel on silica were 0.95 eV off, against 0.57. Six conduction edges by internal photoemission were from 0.4 eV too low to 1.4 eV too high. These figures are from before hydrogen was tethered to the anions in the melt. The channel's gap, which the barrier for electrons subtracts, is unchecked, as are the density, the permittivity and the bonds.", "properties": {}}, "caveats": ["The barriers rest on the dipoles of the film's faces, which the potential and the assumed amount of hydrogen set, and the standard errors leave that out. The potential feels no long-range field, and nothing keeps a film unpolarised. So a stack's barriers are for the film's middle, between faces whose own can differ by 2 eV. An insulator that is grown on a sheet may meet it quite differently, and its screening of the sheet's gap isn't included.", "A stack has a gap if r²SCAN gives it over 0.3 eV at its one k-point. The others are averaged in, and the mean is unsound if they are the majority.", "By our own rule, a cell is partly crystallised if its cations' strongest Bragg peak is over half a perfect crystal's. Glassy ones have 0.15 to 0.4 of it, and some lie between.", "The hybrid's gaps of these glasses can miss those of real films by about 2 eV either way. Silica's is 9.9 eV against a measured 8.9 (Afanas'ev and Stesmans, 2000).", "The quick quench leaves defects in some films, such as molecules of water, or silicon with under four anions."], "against_photoemission": "This very pair wasn't compared. In the check's Al₂O₃ on monolayer WS₂, the barrier for holes is 0.32 eV above one group's measured value. This design may miss by another amount.", "this_stack": {"electron_barrier_ev": 2.638, "hole_barrier_ev": 2.129, "r2scan_gap_at_one_k_point_ev": 2.053}, "mean_of_all_stacks": {"electron_barrier_ev": 2.429, "hole_barrier_ev": 2.337, "percent_with_a_gap": 100.0}, "partly_crystallised": false, "strongest_bragg_peak_of_the_cations": 0.189, "closest_pair_across_without_hydrogen": {"atoms": "S–Mg", "angstrom": 2.65}, "hydrogens_on_no_anion": 0, "oxygens_with_two_or_more_hydrogens": 1, "quench_ps": 14.4, "structure_from_learned_potential": {"lattice_angstrom": [[10.97, 0.0, 0.0], [-5.485, 9.5, 0.0], [0.0, 0.0, 25.644]], "sites_fractional": [["W", 0.1277, 0.6503, 0.0575], ["S", 0.7963, 0.3176, 0.9963], ["S", 0.7917, 0.3187, 0.1168], ["W", 0.2955, 0.9854, 0.0568], ["S", 0.9629, 0.6525, 0.9962], ["S", 0.9616, 0.651, 0.1181], ["W", 0.1293, 0.1516, 0.0582], ["S", 0.7955, 0.818, 0.9966], ["S", 0.795, 0.8175, 0.1186], ["W", 0.2952, 0.4842, 0.0577], ["S", 0.9611, 0.151, 0.9985], ["S", 0.9605, 0.1506, 0.1189], ["W", 0.461, 0.8164, 0.0568], ["S", 0.128, 0.4836, 0.9968], ["S", 0.1293, 0.4858, 0.1186], ["W", 0.4625, 0.318, 0.0567], ["S", 0.1277, 0.9849, 0.9966], ["S", 0.1297, 0.9852, 0.118], ["W", 0.6282, 0.6508, 0.0574], ["S", 0.294, 0.3173, 0.9966], ["S", 0.2965, 0.3178, 0.1186], ["W", 0.7935, 0.9827, 0.0577], ["S", 0.4613, 0.6498, 0.9962], ["S", 0.4617, 0.6517, 0.1184], ["W", 0.627, 0.1497, 0.0565], ["S", 0.2937, 0.8167, 0.9965], ["S", 0.2947, 0.819, 0.1175], ["W", 0.7947, 0.486, 0.0565], ["S", 0.4618, 0.1507, 0.9954], ["S", 0.4621, 0.1513, 0.1175], ["W", 0.9616, 0.8178, 0.0576], ["S", 0.6284, 0.4852, 0.9957], ["S", 0.6285, 0.4843, 0.118], ["W", 0.9623, 0.3189, 0.0582], ["S", 0.6285, 0.9833, 0.9959], ["S", 0.6258, 0.9825, 0.117], ["Mg", 0.2627, 0.3338, 0.4277], ["O", 0.1259, 0.283, 0.4951], ["O", 0.468, 0.7492, 0.2835], ["Al", 0.9471, 0.9121, 0.7239], ["Al", 0.5727, 0.8543, 0.3331], ["O", 0.1112, 0.1105, 0.589], ["O", 0.4013, 0.0576, 0.6347], ["O", 0.3222, 0.7198, 0.6386], ["O", 0.1573, 0.405, 0.6012], ["Al", 0.2133, 0.9544, 0.7748], ["O", 0.2722, 0.4594, 0.251], ["O", 0.7765, 0.1579, 0.4949], ["O", 0.9078, 0.0485, 0.4148], ["Al", 0.7391, 0.6903, 0.3864], ["O", 0.0259, 0.7593, 0.5838], ["Mg", 0.7623, 0.1833, 0.5691], ["Al", 0.3665, 0.6533, 0.4655], ["O", 0.2782, 0.3344, 0.7843], ["O", 0.2123, 0.8672, 0.3093], ["Al", 0.3623, 0.9635, 0.3462], ["Al", 0.1393, 0.421, 0.533], ["Mg", 0.1769, 0.2861, 0.2985], ["O", 0.0336, 0.9032, 0.6672], ["O", 0.0273, 0.4551, 0.4212], ["Al", 0.4101, 0.4306, 0.6677], ["O", 0.6748, 0.2933, 0.5949], ["O", 0.3161, 0.5555, 0.5219], ["O", 0.7466, 0.0108, 0.7797], ["O", 0.7775, 0.3337, 0.3004], ["O", 0.8348, 0.8527, 0.5032], ["O", 0.3008, 0.5149, 0.6998], ["Mg", 0.9225, 0.2297, 0.4299], ["Al", 0.1862, 0.1728, 0.5263], ["O", 0.0365, 0.5864, 0.7186], ["O", 0.0539, 0.8504, 0.2234], ["O", 0.7111, 0.0342, 0.3151], ["Al", 0.2099, 0.2079, 0.7348], ["O", 0.4828, 0.0596, 0.4694], ["O", 0.9578, 0.8769, 0.3137], ["O", 0.7744, 0.5804, 0.6678], ["O", 0.7887, 0.5302, 0.7732], ["Al", 0.2956, 0.6299, 0.2695], ["O", 0.5022, 0.7143, 0.7501], ["Mg", 0.4587, 0.92, 0.6235], ["O", 0.8203, 0.1293, 0.8839], ["O", 0.6707, 0.1128, 0.2151], ["O", 0.1288, 0.3049, 0.3708], ["O", 0.4134, 0.2989, 0.4134], ["Al", 0.9561, 0.9487, 0.4518], ["Mg", 0.8373, 0.1371, 0.2507], ["O", 0.5079, 0.823, 0.4705], ["Al", 0.9104, 0.1506, 0.7391], ["O", 0.8948, 0.5909, 0.2806], ["Mg", 0.8726, 0.9931, 0.3407], ["Mg", 0.9674, 0.9006, 0.5891], ["O", 0.0368, 0.0917, 0.7615], ["Al", 0.4256, 0.1757, 0.2645], ["O", 0.4588, 0.8884, 0.3735], ["Al", 0.2563, 0.7162, 0.8202], ["O", 0.2019, 0.6863, 0.2305], ["O", 0.8846, 0.2767, 0.7827], ["O", 0.8454, 0.9997, 0.6951], ["Mg", 0.5674, 0.3579, 0.5428], ["Al", 0.7525, 0.1357, 0.8232], ["O", 0.6288, 0.9773, 0.5804], ["O", 0.2664, 0.566, 0.8034], ["Al", 0.5895, 0.4198, 0.4216], ["Mg", 0.0675, 0.46, 0.7784], ["O", 0.68, 0.5111, 0.3601], ["O", 0.5876, 0.8832, 0.6761], ["O", 0.6589, 0.5977, 0.4472], ["O", 0.1665, 0.5525, 0.3204], ["Mg", 0.1961, 0.182, 0.8363], ["O", 0.3099, 0.8677, 0.7812], ["O", 0.367, 0.2448, 0.5219], ["O", 0.7678, 0.7695, 0.7384], ["O", 0.2388, 0.2601, 0.6689], ["O", 0.9425, 0.6416, 0.4867], ["Al", 0.6722, 0.8664, 0.7361], ["O", 0.7425, 0.5643, 0.5521], ["Al", 0.9471, 0.592, 0.5568], ["O", 0.612, 0.1656, 0.8197], ["O", 0.494, 0.602, 0.6349], ["Mg", 0.0061, 0.7066, 0.658], ["O", 0.6849, 0.7981, 0.3584], ["O", 0.0678, 0.6189, 0.8222], ["Al", 0.7119, 0.4696, 0.2951], ["Mg", 0.0829, 0.8571, 0.3655], ["Al", 0.6779, 0.1743, 0.3348], ["O", 0.9348, 0.3467, 0.2247], ["Mg", 0.4225, 0.0171, 0.8382], ["Mg", 0.3424, 0.122, 0.456], ["O", 0.4966, 0.1251, 0.3215], ["O", 0.2425, 0.7189, 0.4557], ["O", 0.2767, 0.1862, 0.2803], ["Al", 0.6988, 0.5855, 0.7302], ["Al", 0.6575, 0.1923, 0.4593], ["Mg", 0.1086, 0.4971, 0.6654], ["O", 0.5121, 0.4827, 0.7294], ["Al", 0.7773, 0.4246, 0.6468], ["O", 0.7163, 0.6452, 0.2602], ["O", 0.0225, 0.2906, 0.6954], ["O", 0.3253, 0.5374, 0.4142], ["O", 0.6681, 0.2948, 0.6938], ["O", 0.8884, 0.1448, 0.6095], ["O", 0.1296, 0.0429, 0.4764], ["Al", 0.9757, 0.6469, 0.7729], ["O", 0.3635, 0.8278, 0.8727], ["Mg", 0.9978, 0.4959, 0.2792], ["Al", 0.3739, 0.5227, 0.7642], ["Mg", 0.6862, 0.9362, 0.5088], ["Al", 0.2166, 0.8521, 0.2395], ["O", 0.2635, 0.0534, 0.8336], ["Al", 0.3976, 0.8923, 0.4401], ["O", 0.4982, 0.3631, 0.6285], ["Al", 0.0681, 0.2311, 0.6322], ["Al", 0.7479, 0.9672, 0.6303], ["O", 0.7337, 0.206, 0.3986], ["Al", 0.1651, 0.4782, 0.3794], ["O", 0.0782, 0.1996, 0.8877], ["O", 0.9908, 0.1227, 0.2772], ["Al", 0.5337, 0.2268, 0.6439], ["Al", 0.7986, 0.6735, 0.4937], ["O", 0.2683, 0.0865, 0.7274], ["O", 0.916, 0.7955, 0.4119], ["O", 0.7748, 0.8348, 0.6071], ["O", 0.3628, 0.0203, 0.2262], ["Mg", 0.682, 0.6368, 0.6122], ["O", 0.649, 0.3468, 0.4707], ["O", 0.0293, 0.8287, 0.7652], ["O", 0.5815, 0.3427, 0.2495], ["Mg", 0.7117, 0.3218, 0.7682], ["Mg", 0.3465, 0.5952, 0.5923], ["Mg", 0.0957, 0.0255, 0.2623], ["Mg", 0.2262, 0.0623, 0.6487], ["Al", 0.0608, 0.5898, 0.4647], ["O", 0.0372, 0.5021, 0.526], ["Al", 0.9066, 0.7492, 0.2641], ["O", 0.2737, 0.9535, 0.4051], ["O", 0.9451, 0.5052, 0.6201], ["Mg", 0.7296, 0.3069, 0.22], ["Al", 0.4381, 0.6995, 0.6834], ["H", 0.3326, 0.4523, 0.2256], ["H", 0.5727, 0.0422, 0.2187], ["H", 0.6454, 0.6724, 0.263], ["H", 0.0011, 0.3704, 0.1966], ["H", 0.3584, 0.8001, 0.9086], ["H", 0.7924, 0.1605, 0.9143], ["H", 0.9733, 0.1701, 0.8859], ["H", 0.0988, 0.2035, 0.9245]]}, "structure_after_r2scan": {"lattice_angstrom": [[10.97, 0.0, 0.0], [-5.485, 9.5, 0.0], [0.0, 0.0, 25.644]], "sites_fractional": [["W", 0.0803, 0.6753, 0.0564], ["S", 0.748, 0.3413, 0.9961], ["S", 0.7468, 0.3418, 0.1174], ["W", 0.2478, 0.0088, 0.0568], ["S", 0.9137, 0.6758, 0.9955], ["S", 0.914, 0.6747, 0.1183], ["W", 0.0816, 0.1748, 0.0571], ["S", 0.7485, 0.8423, 0.9956], ["S", 0.7469, 0.8415, 0.1184], ["W", 0.248, 0.5086, 0.0562], ["S", 0.9147, 0.1755, 0.9971], ["S", 0.9143, 0.1736, 0.1182], ["W", 0.4129, 0.8407, 0.0556], ["S", 0.0804, 0.5081, 0.9952], ["S", 0.0834, 0.5105, 0.1173], ["W", 0.4155, 0.3419, 0.0563], ["S", 0.0806, 0.008, 0.9958], ["S", 0.0817, 0.009, 0.1184], ["W", 0.5814, 0.6752, 0.0566], ["S", 0.2479, 0.3413, 0.9956], ["S", 0.2491, 0.3424, 0.1178], ["W", 0.7464, 0.0075, 0.057], ["S", 0.4146, 0.6742, 0.9949], ["S", 0.4141, 0.6753, 0.1175], ["W", 0.5792, 0.1732, 0.0567], ["S", 0.2459, 0.8419, 0.995], ["S", 0.2476, 0.8416, 0.1173], ["W", 0.7475, 0.5096, 0.0567], ["S", 0.4143, 0.1744, 0.9951], ["S", 0.4143, 0.1755, 0.1181], ["W", 0.9143, 0.8418, 0.0573], ["S", 0.5819, 0.509, 0.9952], ["S", 0.5806, 0.5086, 0.1181], ["W", 0.9156, 0.3422, 0.0573], ["S", 0.581, 0.0083, 0.9948], ["S", 0.5769, 0.0045, 0.1168], ["Mg", 0.2755, 0.3312, 0.4273], ["O", 0.1339, 0.2759, 0.4946], ["O", 0.485, 0.757, 0.2824], ["Al", 0.9542, 0.9022, 0.7244], ["Al", 0.5882, 0.8487, 0.3345], ["O", 0.1212, 0.1038, 0.589], ["O", 0.4107, 0.0497, 0.6355], ["O", 0.3295, 0.7103, 0.6398], ["O", 0.1669, 0.3971, 0.6015], ["Al", 0.2191, 0.9445, 0.7754], ["O", 0.3009, 0.4626, 0.2535], ["O", 0.7871, 0.1501, 0.4967], ["O", 0.9226, 0.0434, 0.4138], ["Al", 0.7525, 0.6815, 0.3866], ["O", 0.0354, 0.7518, 0.5841], ["Mg", 0.773, 0.1763, 0.5708], ["Al", 0.3774, 0.6477, 0.4659], ["O", 0.2853, 0.3243, 0.7853], ["O", 0.2271, 0.8579, 0.3083], ["Al", 0.3745, 0.9527, 0.3468], ["Al", 0.1493, 0.4137, 0.5333], ["Mg", 0.1956, 0.2838, 0.2985], ["O", 0.0421, 0.8958, 0.6675], ["O", 0.0387, 0.452, 0.4205], ["Al", 0.4188, 0.4217, 0.6685], ["O", 0.6846, 0.2859, 0.5956], ["O", 0.3265, 0.5477, 0.5219], ["O", 0.7528, 0.0009, 0.7797], ["O", 0.7889, 0.3119, 0.3018], ["O", 0.8453, 0.8446, 0.5025], ["O", 0.3093, 0.5052, 0.7008], ["Mg", 0.9333, 0.2224, 0.4317], ["Al", 0.1947, 0.1657, 0.5261], ["O", 0.0448, 0.5767, 0.7195], ["O", 0.0714, 0.8453, 0.2221], ["O", 0.7252, 0.0273, 0.3168], ["Al", 0.2187, 0.1993, 0.7354], ["O", 0.4918, 0.0531, 0.4712], ["O", 0.9737, 0.8719, 0.3115], ["O", 0.784, 0.5731, 0.6687], ["O", 0.7969, 0.5219, 0.7743], ["Al", 0.316, 0.63, 0.2703], ["O", 0.5099, 0.705, 0.7512], ["Mg", 0.4673, 0.9113, 0.6247], ["O", 0.8167, 0.1096, 0.8837], ["O", 0.7015, 0.1144, 0.2125], ["O", 0.1433, 0.303, 0.3698], ["O", 0.4253, 0.2935, 0.413], ["Al", 0.9671, 0.9408, 0.4513], ["Mg", 0.8604, 0.1579, 0.2582], ["O", 0.5191, 0.8167, 0.4721], ["Al", 0.9187, 0.1413, 0.7395], ["O", 0.8902, 0.5788, 0.2761], ["Mg", 0.8874, 0.9859, 0.3398], ["Mg", 0.9774, 0.8934, 0.5892], ["O", 0.0451, 0.0824, 0.7629], ["Al", 0.4398, 0.1686, 0.2654], ["O", 0.4748, 0.8836, 0.3752], ["Al", 0.264, 0.7063, 0.8207], ["O", 0.2171, 0.6824, 0.2299], ["O", 0.8917, 0.2664, 0.7835], ["O", 0.8542, 0.9901, 0.6959], ["Mg", 0.5745, 0.35, 0.5446], ["Al", 0.7563, 0.1248, 0.8223], ["O", 0.6382, 0.9708, 0.582], ["O", 0.2749, 0.556, 0.8051], ["Al", 0.6011, 0.4118, 0.4232], ["Mg", 0.0757, 0.4494, 0.7789], ["O", 0.6971, 0.5009, 0.3614], ["O", 0.5961, 0.8726, 0.6768], ["O", 0.6705, 0.5907, 0.4471], ["O", 0.1815, 0.5543, 0.3193], ["Mg", 0.191, 0.1648, 0.8354], ["O", 0.3154, 0.8578, 0.7821], ["O", 0.3758, 0.2409, 0.5213], ["O", 0.7754, 0.7599, 0.7392], ["O", 0.2472, 0.2516, 0.6696], ["O", 0.9511, 0.6339, 0.4873], ["Al", 0.6797, 0.8558, 0.7365], ["O", 0.7504, 0.5569, 0.5531], ["Al", 0.9581, 0.5845, 0.5572], ["O", 0.6178, 0.1574, 0.8203], ["O", 0.5025, 0.5936, 0.6359], ["Mg", 0.0159, 0.6994, 0.6584], ["O", 0.6977, 0.7874, 0.3575], ["O", 0.0757, 0.6092, 0.8233], ["Al", 0.7296, 0.4396, 0.3016], ["Mg", 0.0963, 0.8522, 0.3642], ["Al", 0.685, 0.1582, 0.3384], ["O", 0.9516, 0.3607, 0.2239], ["Mg", 0.4282, 0.0075, 0.8383], ["Mg", 0.3522, 0.1155, 0.4562], ["O", 0.5075, 0.1153, 0.3223], ["O", 0.254, 0.7144, 0.4572], ["O", 0.2897, 0.1784, 0.2791], ["Al", 0.7072, 0.5764, 0.731], ["Al", 0.6674, 0.1848, 0.4621], ["Mg", 0.1185, 0.4891, 0.6662], ["O", 0.5206, 0.473, 0.7302], ["Al", 0.7869, 0.4178, 0.6472], ["O", 0.7409, 0.6897, 0.2419], ["O", 0.0317, 0.2817, 0.6964], ["O", 0.3353, 0.5344, 0.4138], ["O", 0.6781, 0.2877, 0.6942], ["O", 0.8984, 0.1366, 0.6106], ["O", 0.1395, 0.0349, 0.4767], ["Al", 0.984, 0.637, 0.7738], ["O", 0.3746, 0.8185, 0.8729], ["Mg", 0.0385, 0.5335, 0.2686], ["Al", 0.3822, 0.513, 0.7654], ["Mg", 0.6969, 0.9277, 0.5112], ["Al", 0.235, 0.8521, 0.2384], ["O", 0.2663, 0.0413, 0.8347], ["Al", 0.4096, 0.8866, 0.4417], ["O", 0.5062, 0.3538, 0.6292], ["Al", 0.0782, 0.2238, 0.6328], ["Al", 0.7576, 0.9597, 0.6312], ["O", 0.7421, 0.1975, 0.4013], ["Al", 0.1752, 0.4746, 0.3782], ["O", 0.0764, 0.1915, 0.887], ["O", 0.0075, 0.1243, 0.277], ["Al", 0.5432, 0.2188, 0.6445], ["Al", 0.8072, 0.665, 0.495], ["O", 0.2759, 0.0771, 0.7283], ["O", 0.9294, 0.7896, 0.4104], ["O", 0.784, 0.8281, 0.6063], ["O", 0.3829, 0.0177, 0.2249], ["Mg", 0.6913, 0.6304, 0.6132], ["O", 0.659, 0.3396, 0.4727], ["O", 0.0361, 0.8184, 0.7655], ["O", 0.5972, 0.3362, 0.2529], ["Mg", 0.7181, 0.3138, 0.7689], ["Mg", 0.356, 0.5881, 0.5927], ["Mg", 0.1061, 0.0221, 0.2604], ["Mg", 0.2356, 0.0542, 0.6494], ["Al", 0.0717, 0.5851, 0.4649], ["O", 0.0494, 0.497, 0.5263], ["Al", 0.9134, 0.7461, 0.2599], ["O", 0.2857, 0.9466, 0.4047], ["O", 0.9546, 0.498, 0.6204], ["Mg", 0.7433, 0.3049, 0.2196], ["Al", 0.4457, 0.6896, 0.6845], ["H", 0.3773, 0.4636, 0.2347], ["H", 0.6062, 0.0395, 0.2185], ["H", 0.6802, 0.7251, 0.2523], ["H", 0.0116, 0.3737, 0.1945], ["H", 0.3995, 0.7861, 0.9037], ["H", 0.7906, 0.1455, 0.9131], ["H", 0.9698, 0.1565, 0.8869], ["H", 0.1174, 0.2525, 0.9168]]}, "definitions": "The barrier for holes is the channel's valence edge less the insulator's, and that for electrons is the insulator's conduction edge less the channel's. By our own rule, the glass's valence edge passes over one filled level for every 20 anions, which in oxides usually puts it 0.2 to 0.7 eV under the highest, and with nitrogen can put it further. Its conduction edge passes over up to as many empty levels that are spread over fewer than ten atoms.", "run_times": ["r²SCAN and HSE06 on the channel in our DFT code, 2 runs (3 to 12 atoms): 22 to 28 s each on 16 vCPUs (AMD EPYC, Intel Xeon).", "melt, quench and vibrations of the glass with PET-MAD, 6 runs (131 atoms): 1,795 to 3,274 s each on 4 vCPUs (AMD EPYC, Intel Xeon).", "r²SCAN relaxation of the glass in our DFT code, 6 runs (131 atoms): 74 to 202 s each on 16 vCPUs (AMD EPYC, Intel Xeon).", "levels of the glass in our DFT code, once with HSE06 and twice with dielectric-dependent PBE0, 6 runs (131 atoms): 227 to 406 s each on 16 vCPUs (AMD EPYC).", "melt and quench of the film with PET-MAD, 16 runs (150 atoms): 1,201 to 4,047 s each on 4 vCPUs (AMD EPYC, Intel Xeon).", "relaxation of the sheet on the film with PET-MAD and D3, 16 runs (186 atoms): 597 to 1,230 s each on 4 vCPUs (AMD EPYC).", "r²SCAN+rVV10 relaxation of the stack in our DFT code, 16 runs (186 atoms): 49 to 216 s each on 16 vCPUs (AMD EPYC, Intel Xeon)."]}